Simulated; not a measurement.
{"formula": "C16H8Cl2Cu2N4O2", "space_group": "P-1", "property": "effective masses", "method": {"name": "r²SCAN+rVV10 without spin–orbit coupling or phonons, as the bare bands' conductivity masses, averaged over each edge's carriers at 300 K", "program": "The DFT code and BoltzTraP2 26.3.1"}, "notes": ["A carrier's mass is the harmonic mean over directions.", "The distance to the next band is the least at one k-point, among the states within 0.1 eV of the edge.", "A density-of-states mass gives the effective density of states at 300 K, and can lie under the conductivity mass where a band isn't parabolic.", "Values are capped at 50 mₑ. A heavier mass is only rough, and the interpolation's noise can make it far too light.", "Coordinates of k are in the reciprocal axes of the conventional cell.", "The remaining notes are on the crystal's structure and ground state.", "r²SCAN binds monovalent Cu in halides too weakly against divalent Cu and the metal, by 0.3 to 0.5 eV for each Cu atom in our tests against measurement. So it makes the real CuCl, CuBr and CuI unstable, and halides with less Cu too stable.", "r²SCAN+rVV10 puts Cu's and Ag's filled d levels too high, so such a compound's gap is typically 0.6 to 1.1 eV too narrow, and can close."], "caution": "Some of these results are doubtful; see the notes after them.", "values": {"electron_mass_mₑ": 8.6, "electron_masses_by_direction_mₑ": {"along [110]": 5.1, "at 22° from the normal to the bc plane": 8.3, "at 3° from the normal to the ab plane": 32}, "electron_density_of_states_mass_mₑ": 5.7, "effective_density_of_conduction_states_at_300_K_per_cm3": 3.5e+20, "conduction_bottom_at": "zone-boundary point k = (0.5, 0, −0.5)", "distance_to_the_next_conduction_band_eV": 1.28, "hole_mass_mₑ": 11, "hole_masses_by_direction_mₑ": {"at 4° from a": 4.3, "at 3° from c": 22, "normal to the ac plane": "over 50"}, "hole_density_of_states_mass_mₑ": 8.5, "effective_density_of_valence_states_at_300_K_per_cm3": 6.2e+20, "valence_top_at": "Γ", "distance_to_the_next_valence_band_eV": 0.06}, "structure": {"cell": {"a": 3.638, "b": 9.026, "c": 10.893, "alpha": 77.35, "beta": 90.7, "gamma": 87.39}, "sites": [["Cu", "2i", 0.1448, 0.0665, 0.3527], ["C", "2i", 0.0159, 0.4991, 0.2262], ["C", "2i", 0.0565, 0.3025, 0.6566], ["C", "2i", 0.1021, 0.45, 0.6669], ["C", "2i", 0.1145, 0.7946, 0.2459], ["C", "2i", 0.178, 0.5959, 0.1301], ["C", "2i", 0.3443, 0.984, 0.1179], ["C", "2i", 0.3757, 0.8614, 0.0589], ["C", "2i", 0.4586, 0.1372, 0.0603], ["O", "2i", 0.4056, 0.2485, 0.108], ["N", "2i", 0.1894, 0.9435, 0.2319], ["N", "2i", 0.2271, 0.7414, 0.1413], ["H", "2i", 0.0222, 0.6166, 0.7818], ["H", "2i", 0.1506, 0.2589, 0.5768], ["H", "2i", 0.2356, 0.5286, 0.5934], ["H", "2i", 0.2743, 0.5674, 0.0444], ["Cl", "2i", 0.3544, 0.8259, 0.5786]], "relaxed_in": "r²SCAN+rVV10", "starting_structure": "a measured one from the Crystallography Open Database"}, "ground_state": {"method": "r²SCAN+rVV10", "program": "dft", "energy_above_hull_meV_per_atom": 234, "magnetic_order": "none"}, "notes_on_the_results": {"notes": ["Holes, whose edge lies at Γ: 4.29 mₑ at 4° from a, 21.7 at 3° from c and 160 normal to the ac plane, with a harmonic mean of 10.5. Their density-of-states mass, with all bands and valleys, is 8.49 mₑ. At the edge's own wavevector, the next band lies 0.15 eV lower. Among the states within 0.1 eV of the edge, that vertical distance falls to about 0.06 eV.", "The gap of these bands, 0.26 eV, is well under HSE06's with spin–orbit coupling, 0.80, so their edges may be other states than the real ones, or have other shapes.", "The remaining notes are on the crystal's structure and ground state.", "Its volume ends 5% smaller than in the measured structure from which it began. The calculation leaves out thermal and zero-point expansion."], "on_the_method": {"known_error": "We have no test on bands as narrow as its electrons' and holes', whose masses depend strongly on the functional, and whose real carriers often hop as small polarons."}}, "run_times": {"this_property": ["r²SCAN+rVV10 single point with band energies, 4 runs (34 atoms, 72 k-points): from 18 s (bands at 84 k-points) to 39 s (bands at 320 k-points) on 16 vCPUs (AMD EPYC), summing to 2.1 min.", "BoltzTraP2, band interpolation and Boltzmann transport (34 atoms, 5 bands, 350 irreducible k-points): 3 s on 4 vCPUs (AMD EPYC).", "Together these used 34 vCPU-minutes."]}}